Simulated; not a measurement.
{"formula": "Ag2Au8Sb", "space_group": "P4/mmm", "property": "Mössbauer parameters", "of": {"nucleus": "197Au"}, "method": {"name": "r²SCAN", "program": "dft", "known_error": "Those of linear gold(I) were 11 to 38% too small, and those of square-planar gold(III) up to 1.9 mm/s off, most of all where the measured one is near zero."}, "notes": ["Spin–orbit coupling is left out, which can move the gradients at and beside Au and Sb. In our tests it moved some heavy elements' by next to nothing, and Bi's in Bi₂Se₃ by over half."], "caution": "Some of these results are doubtful; see the notes after them.", "structure": {"cell": {"a": 4.087, "c": 12.428}, "sites": [["Ag", "2g", 0, 0, 0.3319], ["Au", "2e", 0, 0.5, 0.5], ["Au", "2h", 0.5, 0.5, 0.3329], ["Au", "4i", 0, 0.5, 0.1631], ["Sb", "1a", 0, 0, 0]], "relaxed_in": "r²SCAN", "starting_structure": "a calculated one from the Alexandria database"}, "values": {"sites": {"Au1": {"isomer_shift_mm_per_s": null, "quadrupole_splitting_mm_per_s": -0.57, "Vzz_1e21_V_per_m2": -5.35, "asymmetry": 0.22, "Vzz_axis": "at right angles to c"}, "Au2": {"isomer_shift_mm_per_s": null, "quadrupole_splitting_mm_per_s": -0.53, "Vzz_1e21_V_per_m2": -4.98, "asymmetry": 0, "Vzz_axis": "along c"}, "Au3": {"isomer_shift_mm_per_s": null, "quadrupole_splitting_mm_per_s": -0.62, "Vzz_1e21_V_per_m2": -5.41, "asymmetry": 0.73, "Vzz_axis": "at right angles to c"}}}, "ground_state": {"method": "r²SCAN", "program": "dft", "energy_above_hull_meV_per_atom": 50, "magnetic_order": "none"}, "notes_on_the_results": {"notes": ["The parameters are for atoms at rest. Velocities are for the γ ray of 77.3 keV. The splitting has the sign of eQVzz, for the ground level's tabulated quadrupole moment Q of +547 mb (Stone, IAEA, INDC(NDS)-0833, 2021). A site's number counts its element's sites in the structure's order.", "At Au1 the isomer shift comes out as −0.13 mm/s.", "At Au1, a coarser mesh of k-points changes the quadrupole splitting by 0.06 mm/s.", "At Au2 the isomer shift comes out as −0.28 mm/s.", "At Au3 the isomer shift comes out as +0.68 mm/s.", "At Au3, a coarser mesh of k-points changes the quadrupole splitting by 0.04 mm/s.", "By Löwdin's projections in the DFT code, Au1's d orbitals hold 9.78 electrons, and dxy + dx²−y² − (dxz + dyz)/2 − dz² is +0.01, with z along the axis of Vzz; Au2's d orbitals hold 9.79 electrons, and dxy + dx²−y² − (dxz + dyz)/2 − dz² is +0.01, with z along the axis of Vzz; Au3's d orbitals hold 9.74 electrons, and dxy + dx²−y² − (dxz + dyz)/2 − dz² is −0.04, with z along the axis of Vzz. These counts move charge from anions to cations, so they compare only between sites with like neighbours, and to about 0.03 electron. A positive imbalance makes Vzz more positive, but uneven p orbitals, which aren't counted, often outweigh it.", "The isomer shift is against a source in Pt, from the density at the nucleus by a straight line that is fitted to the measured shifts of 12 sites. It misses those by nearly a fifth of their range, so the shift isn't given as a value."]}, "run_times": {"this_property": ["r²SCAN single point with electric field gradients (11 atoms, 968 k-points): 63 s on 4 vCPUs (Intel Xeon).", "r²SCAN single point with electric field gradients on a coarser k-mesh as a check (11 atoms, 432 k-points): 37 s on 4 vCPUs (Intel Xeon).", "r²SCAN single point (11 atoms, 432 k-points): 25 s on 4 vCPUs (AMD EPYC).", "Together these used 8.3 vCPU-minutes."]}}